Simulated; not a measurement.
{"material": "amorphous SiO₂/largely crystalline HfO₂ with an oxide layer of 75% Dy and 25% Sc", "family": "dipole layers between amorphous silica and largely crystalline hafnia", "design": {"dopant": "Sc", "codopant": "Dy", "share": 75}, "added_cations_1e14_per_cm2": {"Dy": 5.44, "Sc": 1.81}, "method": "Learned potentials made this structure. NEP89 quenched the two films, and PET-MAD relaxed them, and then, with every mass set to 25 u, melted the middle of the stack at 5000 K, held it at 3200 K for 4.5 ps, cooled it to 1400 K in 9 ps and then to 100 K, and relaxed it. r²SCAN in our DFT code at 500 eV (PAW, Γ point, dipole correction) then relaxed it for up to 12 steps, towards 0.12 eV/Å. Atoms tagged 0 stayed where the potentials put them, and those tagged 2 moved as one body. The undoped stacks' and crystalline oxides' values were calculated beforehand in our DFT code, with the same PAW files. A threshold shift is the vacuum step of a blank, which is the same stack with a layer of HfO₂, less this stack's. The learned potential is poor for open 4f shells, so it melted Y in place of Dy, and only the DFT relaxation tells the two apart. There Dy is trivalent, with its 4f electrons held in the core, so their levels are left out of the gap.", "check_against_measurements": "This method missed its check: for six elements, differences between mean shifts were 0.32 V off, where 0.25 was allowed and predicting no change gives 0.44. That supports a large change's direction, and not its size. The other quantities are unchecked. Measured with Dy alone, in other stacks: about −0.25 V from a 1 nm cap, of which an unknown share reached the interface (Van Elshocht et al., Journal of Vacuum Science and Technology B 27, 209, 2009). Measured with Sc alone, in other stacks: −0.05 V for a whole film of its oxide, with fixed charge taken out (Adachi et al., ECS Transactions 11(4), 157, 2007).", "limits": "There is no silicon channel, gate metal or fixed charge, and the layer was put at the interface by hand. The potentials have no explicit long-range electrostatics. PET-MAD's energies favour large dipoles more than r²SCAN's do, so it probably exaggerates differences between layers. The slab's free faces can set its gap. The melt's height is fixed by an assumed volume for each oxide, which the added thickness mostly repeats.", "note": "This is one small glass. Its step scatters from glass to glass by 0.6 to 1.2 V, depending on the layer, so only the mean of many is a prediction. A state's shares are as our DFT code divides it among the atoms, and another division would give other shares.", "caution": "Some of these results are doubtful; see the notes after them.", "zero_of_the_shifts": "The blank only adds HfO₂ to HfO₂, which should shift nothing, yet its vacuum step lies 0.26 ± 0.05 V from that of the stack with no layer, for an unknown cause. So the zero of these shifts is unsure by about that much, and those from the blank were mostly more negative than the measured ones.", "threshold_shift_of_all_cells_V": {"mean": -0.432, "standard_error": 0.078, "cells": 127, "mean_from_the_stack_with_no_layer": -0.169}, "r2SCAN": {"vacuum_step_hafnia_less_silica_eV": -1.224, "slab_gap_eV": 4.228, "highest_filled_state_shares": {"Si": 0.02, "O": 0.96, "Hf": 0.0, "Dy": 0.02, "Sc": 0.0}, "lowest_empty_state_shares": {"Si": 0.01, "O": 0.48, "Hf": 0.27, "Dy": 0.16, "Sc": 0.08}, "threshold_shift_V": -0.797, "largest_force_left_eV_per_angstrom": 0.204, "dopants": {"Dy": {"effective_coordination_number": 5.3, "oxygen_bond_angstrom": 2.26, "share_of_its_oxygens_on_Si": 0.42, "share_of_its_oxygens_on_Hf": 0.58}, "Sc": {"effective_coordination_number": 5.54, "oxygen_bond_angstrom": 2.136, "share_of_its_oxygens_on_Si": 0.33, "share_of_its_oxygens_on_Hf": 0.67}}, "Si_O_Si_bridges": 42, "oxygens_on_one_Si": 12, "O_O_bonds": 0}, "structure_from_the_learned_potentials": {"cell_angstrom": [10.5, 10.5, 29.0], "elements": "Si O O Si O O Si O O O O O O O O O O O Si Si O Si O O O O Si Si O O Si O O Si Si O Si O Si Si O O O O Si Si O O O O O O O Si Si O O O Si Si Si O O Si O O O Si O O O Si O Hf Hf O Hf O O O Hf O O Hf O O O O O O Hf Hf Hf O O O O Hf O Hf Hf O O Hf Hf O O Hf O Hf Hf O Hf O Hf O Hf O O O O O Hf O O Hf O O O Hf O O O O O O O O O O O Hf O Hf O Dy O O O O O Dy O Dy Sc O O O Dy Sc Dy O O Dy", "tags": "11011001011100100110111101100100010001010000011110010010001101101000101011122212211221222112121122221112122112222112111122112212112121122122111211111111111111111111", "positions_angstrom": [[2.271, 0.19, 10.569], [3.032, 6.453, 9.952], [6.627, 9.704, 5.436], [9.455, 1.719, 12.17], [8.509, 6.488, 11.917], [6.718, 4.893, 7.63], [4.509, 2.993, 8.343], [5.893, 2.906, 9.171], [7.6, 8.615, 7.728], [0.113, 0.701, 12.768], [5.92, 6.16, 12.02], [6.75, 9.74, 10.324], [5.556, 5.339, 5.293], [1.045, 4.351, 5.954], [3.646, 10.013, 9.962], [8.348, 3.036, 8.293], [1.243, 9.675, 5.567], [7.421, 4.722, 10.236], [1.544, 6.07, 10.571], [0.204, 8.68, 6.344], [3.894, 7.484, 13.373], [6.802, 10.409, 11.878], [3.01, 2.185, 16.923], [0.468, 7.055, 9.843], [4.457, 6.346, 7.412], [2.822, 5.668, 17.97], [5.065, 6.351, 13.384], [7.862, 9.688, 6.513], [9.864, 2.401, 6.256], [1.236, 4.463, 10.446], [4.021, 10.445, 8.453], [7.293, 3.114, 5.845], [2.915, 6.08, 5.32], [0.853, 2.959, 9.935], [3.371, 5.82, 8.475], [4.822, 3.277, 6.764], [7.117, 3.914, 8.874], [1.068, 9.638, 10.343], [1.555, 5.878, 6.209], [7.222, 6.146, 11.037], [3.652, 4.265, 8.893], [3.831, 10.454, 5.332], [1.917, 5.953, 7.79], [3.85, 1.557, 8.542], [6.113, 4.17, 6.291], [1.591, 0.567, 13.395], [6.996, 7.205, 9.824], [1.358, 6.424, 12.137], [5.432, 0.695, 12.172], [1.891, 1.73, 6.185], [5.171, 9.845, 7.471], [1.873, 1.713, 10.204], [8.015, 0.734, 7.002], [0.844, 2.901, 6.69], [9.27, 3.918, 14.484], [9.223, 9.119, 5.835], [2.683, 10.059, 7.617], [0.941, 3.118, 8.303], [0.134, 8.601, 9.508], [7.572, 8.654, 9.412], [2.395, 0.167, 6.13], [4.217, 4.961, 13.63], [8.258, 10.428, 16.106], [8.362, 2.306, 6.822], [2.644, 0.319, 12.142], [4.749, 7.971, 5.414], [0.517, 7.113, 5.952], [4.431, 6.442, 5.798], [9.105, 8.862, 9.918], [0.293, 8.938, 7.951], [10.042, 2.49, 10.824], [5.069, 9.499, 5.872], [0.587, 7.35, 14.698], [6.516, 2.166, 19.562], [9.258, 3.725, 18.453], [3.835, 9.069, 21.888], [4.952, 7.321, 22.176], [6.317, 0.318, 23.649], [10.472, 8.857, 17.85], [3.833, 5.574, 21.888], [4.95, 0.32, 22.174], [10.446, 7.401, 20.015], [10.386, 5.59, 18.146], [7.616, 9.063, 23.277], [3.835, 2.072, 21.886], [5.177, 7.3, 20.079], [9.085, 5.567, 21.888], [6.361, 2.064, 21.69], [8.76, 0.314, 23.699], [7.715, 7.152, 19.682], [9.098, 7.284, 18.248], [2.367, 9.068, 23.281], [1.406, 5.53, 19.504], [3.511, 3.822, 23.7], [5.418, 5.878, 17.949], [2.485, 3.663, 19.458], [8.76, 3.812, 23.698], [4.949, 3.822, 22.174], [8.764, 7.316, 23.705], [7.612, 2.063, 23.275], [9.325, 0.312, 17.63], [4.881, 10.255, 15.435], [2.098, 9.794, 14.225], [2.364, 2.07, 23.276], [3.921, 7.309, 18.412], [1.068, 3.82, 23.65], [9.086, 9.063, 21.888], [1.273, 9.066, 19.511], [2.689, 8.775, 17.598], [10.204, 7.315, 22.18], [10.2, 3.815, 22.175], [1.115, 9.058, 21.697], [7.615, 5.564, 23.277], [0.035, 0.276, 19.982], [6.524, 8.948, 19.583], [3.516, 7.322, 23.707], [1.442, 1.951, 19.651], [8.19, 9.456, 18.699], [7.791, 3.827, 19.916], [5.644, 0.282, 19.974], [6.363, 9.062, 21.693], [6.323, 7.316, 23.65], [6.588, 5.471, 19.586], [5.219, 3.875, 19.956], [6.318, 3.818, 23.648], [2.364, 5.57, 23.28], [2.553, 0.32, 19.305], [1.111, 2.064, 21.692], [7.887, 5.144, 17.843], [1.176, 2.419, 16.076], [6.362, 5.565, 21.692], [2.23, 4.134, 15.407], [1.112, 5.564, 21.694], [9.828, 3.348, 15.92], [7.883, 7.382, 16.588], [3.51, 0.321, 23.699], [9.084, 2.063, 21.884], [0.466, 0.499, 16.219], [1.073, 7.315, 23.655], [1.069, 0.32, 23.65], [5.28, 2.117, 18.068], [6.713, 5.546, 16.17], [5.26, 4.102, 16.178], [10.2, 0.314, 22.175], [7.89, 4.674, 14.829], [4.169, 0.268, 17.585], [10.485, 3.825, 20.072], [8.171, 0.816, 11.836], [2.022, 1.9, 14.195], [5.387, 8.834, 17.915], [9.068, 2.743, 13.364], [4.337, 9.703, 13.374], [2.47, 7.378, 19.834], [6.812, 9.055, 15.461], [10.027, 6.686, 13.073], [10.38, 4.916, 13.831], [0.29, 2.276, 18.022], [5.959, 6.783, 14.712], [4.032, 3.113, 14.799], [4.07, 3.86, 18.021], [2.148, 5.864, 14.146], [8.198, 1.876, 18.382], [6.758, 9.304, 13.133], [1.186, 8.953, 15.974]]}, "structure_after_r2SCAN": {"cell_angstrom": [10.5, 10.5, 29.0], "elements": "Si O O Si O O Si O O O O O O O O O O O Si Si O Si O O O O Si Si O O Si O O Si Si O Si O Si Si O O O O Si Si O O O O O O O Si Si O O O Si Si Si O O Si O O O Si O O O Si O Hf Hf O Hf O O O Hf O O Hf O O O O O O Hf Hf Hf O O O O Hf O Hf Hf O O Hf Hf O O Hf O Hf Hf O Hf O Hf O Hf O O O O O Hf O O Hf O O O Hf O O O O O O O O O O O Hf O Hf O Dy O O O O O Dy O Dy Sc O O O Dy Sc Dy O O Dy", "tags": "11011001011100100110111101100100010001010000011110010010001101101000101011122212211221222112121122221112122112222112111122112212112121122122111211111111111111111111", "positions_angstrom": [[2.344, 0.149, 10.504], [3.029, 6.447, 9.953], [6.627, 9.704, 5.436], [9.617, 1.539, 12.107], [8.777, 6.351, 11.929], [6.718, 4.893, 7.63], [4.509, 2.993, 8.343], [5.884, 2.926, 9.19], [7.6, 8.615, 7.728], [0.342, 0.599, 12.672], [6.138, 6.173, 11.915], [6.76, 9.721, 10.29], [5.556, 5.339, 5.293], [1.045, 4.351, 5.954], [3.721, 9.938, 9.924], [8.348, 3.036, 8.293], [1.243, 9.675, 5.567], [7.55, 4.679, 10.216], [1.534, 6.052, 10.58], [0.204, 8.68, 6.344], [4.102, 7.195, 13.454], [6.933, 10.326, 11.857], [3.55, 1.785, 16.758], [0.467, 7.034, 9.83], [4.457, 6.346, 7.412], [3.4, 5.341, 17.596], [5.327, 6.128, 13.298], [7.862, 9.688, 6.513], [9.864, 2.401, 6.256], [1.259, 4.432, 10.435], [4.021, 10.445, 8.453], [7.293, 3.114, 5.845], [2.915, 6.08, 5.32], [0.897, 2.928, 9.923], [3.371, 5.82, 8.475], [4.822, 3.277, 6.764], [7.117, 3.914, 8.874], [1.154, 9.588, 10.325], [1.555, 5.878, 6.209], [7.486, 6.108, 11.016], [3.652, 4.265, 8.893], [3.831, 10.454, 5.332], [1.917, 5.953, 7.79], [3.85, 1.557, 8.542], [6.113, 4.17, 6.291], [1.808, 0.296, 13.245], [7.247, 7.173, 9.82], [1.406, 6.357, 12.152], [5.649, 0.698, 12.317], [1.891, 1.73, 6.185], [5.171, 9.845, 7.471], [1.918, 1.672, 10.172], [8.015, 0.734, 7.002], [0.844, 2.901, 6.69], [9.817, 3.594, 14.341], [9.223, 9.119, 5.835], [2.683, 10.059, 7.617], [0.941, 3.118, 8.303], [0.169, 8.586, 9.51], [7.65, 8.666, 9.4], [2.395, 0.167, 6.13], [4.577, 4.671, 13.364], [8.69, 10.056, 15.791], [8.362, 2.306, 6.822], [2.882, 0.259, 12.009], [4.749, 7.971, 5.414], [0.517, 7.113, 5.952], [4.431, 6.442, 5.798], [9.163, 8.958, 9.906], [0.293, 8.938, 7.951], [10.1, 2.407, 10.796], [5.069, 9.499, 5.872], [0.92, 6.826, 14.814], [7.154, 1.792, 19.198], [9.869, 3.344, 18.113], [4.536, 8.678, 21.524], [5.654, 6.93, 21.813], [7.019, -0.073, 23.286], [11.081, 8.509, 17.51], [4.535, 5.184, 21.525], [5.652, -0.071, 21.81], [11.119, 7.008, 19.636], [10.967, 5.203, 17.799], [8.317, 8.672, 22.914], [4.536, 1.681, 21.523], [5.849, 6.904, 19.707], [9.787, 5.176, 21.525], [7.063, 1.673, 21.327], [9.461, -0.077, 23.336], [8.369, 6.749, 19.284], [9.729, 6.933, 17.841], [3.069, 8.677, 22.918], [2.011, 5.174, 19.145], [4.212, 3.431, 23.337], [5.988, 5.446, 17.597], [3.137, 3.312, 19.09], [9.461, 3.421, 23.335], [5.651, 3.432, 21.811], [9.466, 6.925, 23.342], [8.314, 1.672, 22.912], [9.877, -0.076, 17.231], [5.094, 9.849, 15.234], [2.213, 9.35, 13.785], [3.066, 1.679, 22.913], [4.524, 6.928, 18.097], [1.77, 3.429, 23.287], [9.788, 8.672, 21.524], [1.913, 8.693, 19.178], [3.288, 8.433, 17.386], [10.905, 6.924, 21.816], [10.901, 3.424, 21.812], [1.817, 8.668, 21.334], [8.316, 5.174, 22.914], [0.705, -0.115, 19.654], [7.172, 8.543, 19.216], [4.218, 6.931, 23.344], [2.101, 1.588, 19.309], [8.837, 9.06, 18.37], [8.443, 3.447, 19.586], [6.278, -0.108, 19.572], [7.065, 8.671, 21.33], [7.024, 6.925, 23.287], [7.231, 5.073, 19.225], [5.866, 3.494, 19.603], [7.02, 3.428, 23.285], [3.066, 5.18, 22.917], [3.215, -0.05, 19.061], [1.813, 1.673, 21.329], [8.442, 4.695, 17.465], [1.765, 2.095, 15.887], [7.064, 5.174, 21.329], [2.807, 3.728, 15.204], [1.814, 5.173, 21.331], [10.315, 3.013, 15.776], [8.379, 7.048, 16.29], [4.212, -0.07, 23.336], [9.786, 1.672, 21.521], [1.016, 0.117, 15.895], [1.775, 6.924, 23.292], [1.77, -0.071, 23.286], [5.926, 1.788, 17.696], [7.244, 5.216, 15.884], [5.904, 3.676, 15.702], [10.902, -0.077, 21.812], [8.74, 4.798, 14.52], [4.757, -0.073, 17.404], [11.155, 3.453, 19.715], [8.351, 0.622, 11.789], [2.496, 1.495, 14.076], [6.025, 8.448, 17.526], [9.202, 2.473, 13.362], [4.516, 9.447, 13.203], [3.138, 6.982, 19.543], [7.122, 8.721, 15.28], [10.126, 6.199, 13.322], [11.005, 4.358, 13.542], [0.86, 1.852, 17.745], [6.306, 6.482, 14.577], [4.57, 2.737, 14.351], [4.676, 3.472, 17.653], [2.457, 5.469, 13.948], [8.802, 1.484, 18.04], [6.856, 9.1, 12.974], [1.837, 8.546, 15.715]]}, "notes_on_the_results": {"known_limit": "Where our DFT code holds a lanthanide's 4f shell in the core, it uses pslibrary's PAW files with an added f projector. That projector was set by agreement with VASP, so a repeat in VASP isn't wholly independent. "}, "run_times": ["melt and quench of 2 cells with the learned potential PET-MAD, 64 runs (164 atoms): 2,870 to 5,125 s each on 4 vCPUs (AMD EPYC).", "r²SCAN relaxation in our DFT code, 128 runs (164 atoms): 122 to 1,159 s each on 16 vCPUs (AMD EPYC, Intel Xeon).", "HSE06 single point in our DFT code, 4 runs (164 atoms): 461 to 818 s each on 16 vCPUs (AMD EPYC, Intel Xeon)."]}